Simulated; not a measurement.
{"formula": "KPu(PO4)2", "space_group": "C2/m", "property": "relaxed structure and formation energy", "method": {"name": "r²SCAN", "program": "dft", "known_error": "On compounds of Pa to Cm in our tests, with or without rVV10, it missed over 50 measured formation enthalpies by 0.07 to 0.08 eV per atom and 147 volumes by 2.2% on average."}, "notes": ["A learned potential took the relaxation's first steps, and DFT finished it. No distortion of lower symmetry was looked for, except any that an order of spins or orbitals brings, so the crystal may be unstable against one.", "The values with spin–orbit coupling rest on a further run, with no atom moved and the spins started along c. All the others leave it out. With Pa to Cm we haven't tested the coupling's effect on the formation energy against measurement, and it can differ much between functionals and between programs.", "The hull is built from a list of measured and predicted phases of these elements, in the same method. Most of those were relaxed by a learned potential and then loosely by DFT, which in a few left the potential's cell as it was.", "In our tests the cohesive energies of Th to Cm missed by up to 1 eV per atom.", "The density takes Pu's mass number as 244.", "A label such as O1 counts that element's sites, in the structure's order.", "Our list of phases has no other structure of this formula, so none was compared.", "A partly filled 5f shell has several states in r²SCAN, and a calculation can end in one that is up to 0.1 eV per atom above the lowest, with another gap and another ranking of the magnetic orders.", "The moments on plutonium are the spins alone, without the orbital moment, which opposes the spin and is usually as large or larger. The real moments on plutonium, and their order, may be quite different, or they may vanish.", "Plutonium has no stable isotope, so this crystal is radioactive.", "r²SCAN can choose the wrong magnetic order, or give one to a crystal that really has none."], "caution": "Some of these results are doubtful; see the notes after them.", "structure": {"cell": {"a": 8.535, "b": 5.497, "c": 8.155, "beta": 93.28}, "sites": [["K", "2a", 0, 0, 0], ["Pu", "2c", 0, 0, 0.5], ["P", "4i", 0.3663, 0, 0.7141], ["O", "4i", 0.2434, 0, 0.5634], ["O", "4i", 0.2998, 0, 0.8773], ["O", "8j", 0.029, 0.2716, 0.3136]], "relaxed_in": "r²SCAN", "before_relaxation": {"source": "a calculated one from the Alexandria database", "space_group": "C2/m", "cell": {"a": 8.831, "b": 5.545, "c": 8.346, "beta": 91.75}, "sites": [["K", "2a", 0, 0, 0], ["Pu", "2c", 0, 0, 0.5], ["P", "4i", 0.3565, 0, 0.715], ["O", "4i", 0.2299, 0, 0.5763], ["O", "4i", 0.2974, 0, 0.8806], ["O", "8j", 0.043, 0.2722, 0.3192]]}}, "values": {"formation_energy_eV_per_atom": -2.591, "energy_above_hull_meV_per_atom": 59, "cohesive_energy_eV_per_atom": 5.39, "band_gap_eV": 1.0, "gap_is_direct": false, "least_direct_gap_eV": 1.02, "density_g_per_cm3": 4.11, "volume_Å3_per_atom": 15.92, "magnetic_order": "ferromagnetic", "kind_of_order_is_decided_in_this_method": false, "net_moment_μB_per_formula_unit": 3.0, "formation_energy_with_spin_orbit_eV_per_atom": -2.619, "band_gap_with_spin_orbit_eV": 1.01, "dimensions_of_bonding": 3, "is_polar": false, "nearest_neighbours_Å": {"P–O": 1.48, "Pu–O": 2.11, "K–O": 2.8}, "neighbours": {"K": "10 O (2 at 2.80, 4 at 2.96 and 4 at 3.36 Å)", "Pu": "6 O (2 at 2.11 and 4 at 2.16 Å) [PuO₆ octahedron]", "P": "4 O (1 at 1.48, 2 at 1.56 and 1 at 1.57 Å)", "O1": "1 P at 1.57 Å and 1 Pu at 2.11 Å", "O2": "1 P at 1.48 Å and 3 K (1 at 2.80 and 2 at 3.36 Å)", "O3": "1 P at 1.56 Å, 1 Pu at 2.16 Å and 1 K at 2.96 Å"}, "shortest_distances_of_other_pairs_Å": {"K–P": 3.74}, "lowest_mixture_of_other_formulas": [{"formula": "PuO(PO4)", "space_group": "P-1", "share_of_atoms": 0.583, "formation_energy_eV_per_atom": -2.793, "structure_is_by_analogy": true}, {"formula": "KPO3", "space_group": "P2_1/c", "share_of_atoms": 0.417, "formation_energy_eV_per_atom": -2.45, "structure_is_from": "the Materials Project"}], "energy_above_that_mixture_meV_per_atom": 59}, "notes_on_the_results": {"notes": ["Through its 6 O, Pu shares corners with 6 P. Through its 4 O, P shares corners with 3 Pu. That count leaves out K.", "The formation energy is relative to bcc K, distorted δ-Pu (not its usual form, antiferromagnetic in r²SCAN, unlike the real metal), black P (measured enthalpies usually start from red P or else from white P, which lies higher) and O₂ molecules.", "The magnetic order is undecided, since an order that lay near or below parallel spins in rougher runs has no final run on this structure.", "A distortion to a lower symmetry shifts atoms by up to 0.06 Å, which is averaged out in the structure that is given.", "The band gap is indirect, from the zone-boundary point k = (1, 0, −0.5) to a point near k = (0.12, 0.61, 0.32). Both edges of the gap belong to the majority spin. The least direct gap within one spin lies at the zone-boundary point k = (1, 0, −0.5). r²SCAN puts the filled 5f levels of plutonium too high and the empty ones too low, so the real gap may be much wider than r²SCAN's, as it was by 1.5 to 2 eV in our tests of three dioxides. Here k is in the reciprocal axes of the conventional cell."]}, "run_times": {"relaxation_and_ground_state": ["The learned potential PET-OMat, first guess at the structure, which DFT may not use (12 atoms): 9 s on 4 vCPUs (AMD EPYC).", "r²SCAN single point, 4 runs (12 atoms): from 32 s (96 k-points, light settings) to 69 s (96 k-points, spin-polarised, light settings) on 4 vCPUs (Intel Xeon), summing to 3.5 min.", "r²SCAN single point, 18 runs (spin-polarised): from 12 s (24 atoms, 48 k-points, light settings) to 3.2 min (24 atoms, 108 k-points) on 16 vCPUs, summing to 21 min.", "r²SCAN relaxation, 2 runs (spin-polarised): 1.9 min (12 atoms, 96 k-points, 9 steps) and 7.1 min (24 atoms, 30 k-points, 12 steps) on 16 vCPUs (Intel Xeon).", "r²SCAN single point with band energies, 2 runs (12 atoms, 224 k-points, spin-polarised): 61 s (bands at 75 k-points) and 91 s (bands at 179 k-points) on 16 vCPUs (Intel Xeon).", "r²SCAN single point with band energies (12 atoms, 32 k-points, bands at 18 k-points, spin-polarised): 41 s on 4 vCPUs (Intel Xeon).", "r²SCAN+SOC single point with band energies (12 atoms, 32 k-points, bands at 18 k-points): 82 s on 16 vCPUs (Intel Xeon).", "Together these used 9.2 vCPU-hours."]}}